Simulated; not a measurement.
{"formula": "K4U5O15(TeO3)2", "space_group": "P-1", "property": "relaxed structure and formation energy", "method": {"name": "r²SCAN", "program": "dft", "known_error": "On compounds of Pa to Cm in our tests, with or without rVV10, it missed over 50 measured formation enthalpies by 0.07 to 0.08 eV per atom and 147 volumes by 2.2% on average."}, "notes": ["A learned potential took the relaxation's first steps, and DFT finished it. No distortion of lower symmetry was looked for, except any that an order of spins or orbitals brings, so the crystal may be unstable against one.", "The values with spin–orbit coupling rest on a further run, with no atom moved. All the others leave it out. With Pa to Cm we haven't tested the coupling's effect on the formation energy against measurement, and it can differ much between functionals and between programs.", "The hull is built from a list of measured and predicted phases of these elements, in the same method. Most of those were relaxed by a learned potential and then loosely by DFT, which in a few left the potential's cell as it was.", "In our tests the cohesive energies of Th to Cm missed by up to 1 eV per atom.", "A label such as K1 counts that element's sites, in the structure's order.", "The formation energy is relative to bcc K, α-U, trigonal Te and O₂ molecules.", "Our list of phases has no other structure of this formula, so none was compared.", "Uranium has no stable isotope, so this crystal is radioactive.", "Where empty 5f levels set the gap, that in r²SCAN can be far narrower than a hybrid functional's, and we haven't tested it against measurement.", "With spin–orbit coupling a gap in r²SCAN is usually too narrow, so it needn't be nearer the real one than the gap without."], "caution": "Some of these results are doubtful; see the notes after them.", "values": {"formation_energy_eV_per_atom": -2.744, "energy_above_hull_meV_per_atom": 0, "cohesive_energy_eV_per_atom": 5.71, "band_gap_eV": 2.08, "gap_is_direct": true, "least_direct_gap_eV": 2.08, "density_g_per_cm3": 5.87, "volume_Å3_per_atom": 17.13, "magnetic_order": "none", "formation_energy_with_spin_orbit_eV_per_atom": -2.764, "band_gap_with_spin_orbit_eV": 1.71, "least_direct_gap_with_spin_orbit_eV": 1.73, "dimensions_of_bonding": 3, "is_polar": false, "nearest_neighbours_Å": {"U–O": 1.82, "Te–O": 1.86, "K–O": 2.65}, "neighbours": {"K1 and K2": "7 O at 2.65 to 3.12 Å [1 more O at 3.42 to 3.51 Å]", "U1": "6 O (2 at 1.84, 2 at 2.26 and 2 at 2.27 Å, the nearest two 180° apart) [UO₆ octahedron, uneven bonds, angles 71 to 109°]", "U2 and U3": "7 O (2 at 1.82 to 1.85 and 5 at 2.12 to 2.59 Å, the nearest two 175 to 177° apart) [distorted UO₇ pentagonal bipyramid]", "Te": "3 O (1 at 1.86, 1 at 1.87 and 1 at 1.88 Å) [TeO₃ trigonal pyramid]", "O1": "2 U at 2.12 Å (180° apart)", "O2": "1 U at 1.82 Å and 1 K at 2.69 Å", "O3 and O5": "3 U at 2.26 to 2.30 Å and 1 K at 3.00 to 3.12 Å", "O4 and O11": "1 U at 1.83 to 1.84 Å and 2 K at 2.65 to 2.80 Å", "O6 and O8": "1 Te at 1.87 to 1.88 Å and 2 U at 2.36 to 2.59 Å", "O7 and O9": "1 U at 1.84 to 1.85 Å and 3 K at 2.70 to 2.91 Å", "O10": "1 Te at 1.86 Å, 1 U at 2.42 Å and 1 K at 2.83 Å"}, "shortest_distances_of_other_pairs_Å": {"U–U": 3.72, "K–U": 3.81, "K–K": 3.96}, "lowest_mixture_of_other_formulas": [{"formula": "K2U3O8(TeO3)2", "space_group": "P-1", "share_of_atoms": 0.656, "formation_energy_eV_per_atom": -2.566, "structure_is_from": "the Materials Project"}, {"formula": "K2U2O7", "space_group": "P2_1", "share_of_atoms": 0.344, "formation_energy_eV_per_atom": -3.075, "structure_is_from": "the Materials Project"}], "energy_above_that_mixture_meV_per_atom": -3}, "structure": {"cell": {"a": 6.952, "b": 7.137, "c": 11.455, "alpha": 99.78, "beta": 94.39, "gamma": 100.15}, "sites": [["K", "2i", 0.3017, 0.1604, 0.7332], ["K", "2i", 0.4379, 0.7059, 0.9157], ["U", "1a", 0, 0, 0], ["U", "2i", 0.126, 0.5696, 0.1803], ["U", "2i", 0.2241, 0.1242, 0.3153], ["Te", "2i", 0.3189, 0.6821, 0.4846], ["O", "1c", 0, 0.5, 0], ["O", "2i", 0.0089, 0.8707, 0.6235], ["O", "2i", 0.0832, 0.8755, 0.1625], ["O", "2i", 0.1164, 0.4738, 0.7649], ["O", "2i", 0.1319, 0.2468, 0.1514], ["O", "2i", 0.2367, 0.8249, 0.3738], ["O", "2i", 0.2477, 0.0089, 0.9513], ["O", "2i", 0.2926, 0.4715, 0.3571], ["O", "2i", 0.3765, 0.6163, 0.1331], ["O", "2i", 0.4115, 0.2292, 0.5094], ["O", "2i", 0.468, 0.1231, 0.266]], "relaxed_in": "r²SCAN", "before_relaxation": {"source": "a calculated one from the Materials Project", "space_group": "P-1", "cell": {"a": 6.969, "b": 7.118, "c": 11.382, "alpha": 99.92, "beta": 94.45, "gamma": 100.04}, "sites": [["K", "2i", 0.3039, 0.1586, 0.7339], ["K", "2i", 0.4368, 0.7053, 0.9156], ["U", "1a", 0, 0, 0], ["U", "2i", 0.1249, 0.5702, 0.1814], ["U", "2i", 0.2223, 0.1255, 0.3171], ["Te", "2i", 0.3186, 0.6841, 0.4873], ["O", "1c", 0, 0.5, 0], ["O", "2i", 0.0121, 0.871, 0.6207], ["O", "2i", 0.0845, 0.8766, 0.163], ["O", "2i", 0.1186, 0.471, 0.7633], ["O", "2i", 0.1283, 0.2469, 0.1524], ["O", "2i", 0.2383, 0.8274, 0.3754], ["O", "2i", 0.249, 0.0113, 0.9511], ["O", "2i", 0.2857, 0.4717, 0.3587], ["O", "2i", 0.3762, 0.6151, 0.1338], ["O", "2i", 0.412, 0.2326, 0.5102], ["O", "2i", 0.4676, 0.1262, 0.2671]]}}, "notes_on_the_results": {"notes": ["Through its 6 O, U1 shares edges with 2 U, and corners with 4 U (U–O–U 131 to 132°). Through its 7 O, U2 shares edges with 2 U and 1 Te, and corners with 3 U. Through its 7 O, U3 shares edges with 3 U, and corners with 3 Te. Through its 3 O, Te shares an edge with 1 U, and corners with 3 U. That count leaves out K.", "The relaxed crystal is itself among the listed phases, one from the Materials Project, and the Materials Project or the COD lists a sample in its space group.", "No moments survive from a start with parallel spins.", "The band gap is direct, at Γ. The conduction bands are as low at the zone-boundary point k = (0.5, 0, −0.5), to within 0.01 eV. Here k is in the reciprocal axes of the conventional cell.", "Its band edges weren't searched for again with spin–orbit coupling, so its gap with that may be too wide."]}, "run_times": {"relaxation_and_ground_state": ["The learned potential PET-OMat, first guess at the structure, which DFT may not use (32 atoms): 17 s on 4 vCPUs (Intel Xeon).", "r²SCAN single point, 2 runs (32 atoms): 40 s (18 k-points, spin-polarised) and 1.9 min (80 k-points) on 16 vCPUs (AMD EPYC).", "r²SCAN single point (32 atoms, 12 k-points): 87 s on 4 vCPUs (AMD EPYC).", "r²SCAN relaxation (32 atoms, 18 k-points, 11 steps): 2.2 min on 16 vCPUs (AMD EPYC).", "r²SCAN single point with band energies, 2 runs (32 atoms, 18 k-points): 26 s (bands at 30 k-points) and 52 s (bands at 106 k-points) on 16 vCPUs (AMD EPYC).", "r²SCAN+SOC single point with band energies (32 atoms, 12 k-points, bands at 11 k-points): 4.0 min on 16 vCPUs (AMD EPYC).", "Together these used 2.8 vCPU-hours."]}}